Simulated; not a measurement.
{"material": "amorphous Al₀.₇Sc₀.₃O₁.₅ on monolayer MoTe₂", "family": "amorphous insulators on monolayer channels", "design": {"channel": "MoTe2", "host": "Al", "guest": "Sc", "share": 0.3, "nitrogen": 0}, "what": "one periodic stack of amorphous Al₀.₇Sc₀.₃O₁.₅ and monolayer MoTe₂, with two interfaces", "formula": "Al45Mo12Sc19H8O100Te24", "method": "A stack is periodic, with one perfect trigonal prismatic sheet of 12 formula units between the two faces of a film of the insulator. The film was melted and quenched alone by the learned potential PET-MAD, with every mass set to 25 u, and four hydrogens on each face, which extra anions balance (two H₂O in an oxide). Restraints kept it within 21 Å, the anions apart, and each hydrogen on an anion near its face. That potential, with D3's dispersion, laid the sheet on the film and set the stack's height. Then r²SCAN+rVV10 relaxed its atoms for up to about eight steps at Γ, and r²SCAN at one other k-point lined up the sheet and the film's middle by the potentials at their atoms. The insulator's edges are medians over 6 cells of the glass alone, which PET-MAD quenched and r²SCAN relaxed. They are from PBE0 with 1/ε∞ of exact exchange, in one snapshot of PET-MAD's zero-point and 300 K vibrations. The sheet is cut from the 2H crystal, as r²SCAN+rVV10 relaxes that. Its edges are the free sheet's in HSE06, each moved as spin–orbit coupling moves r²SCAN's. The code is our DFT code, but for the crystal, the spin–orbit shifts and the glass's ε∞, which are VASP's.", "check_against_measurements": {"summary": "This method failed its check, against 20 barriers for holes by photoemission on MoS₂ and WS₂ of one or more layers. A change of insulator was 1.31 eV off (root mean square), where 0.5 was allowed and predicting no change gives 1.28. The values were 1.0 eV off, and the worst, one each of TiO₂ and ZnO, 2.5 eV. Three changes of channel on silica were 0.95 eV off, against 0.57. Six conduction edges by internal photoemission were from 0.4 eV too low to 1.4 eV too high. These figures are from before hydrogen was tethered to the anions in the melt. The channel's gap, which the barrier for electrons subtracts, is unchecked, as are the density, the permittivity and the bonds.", "properties": {}}, "caveats": ["The barriers rest on the dipoles of the film's faces, which the potential and the assumed amount of hydrogen set, and the standard errors leave that out. The potential feels no long-range field, and nothing keeps a film unpolarised. So a stack's barriers are for the film's middle, between faces whose own can differ by 2 eV. An insulator that is grown on a sheet may meet it quite differently, and its screening of the sheet's gap isn't included.", "A stack has a gap if r²SCAN gives it over 0.3 eV at its one k-point. The others are averaged in, and the mean is unsound if they are the majority.", "By our own rule, a cell is partly crystallised if its cations' strongest Bragg peak is over half a perfect crystal's. Glassy ones have 0.15 to 0.4 of it, and some lie between.", "The hybrid's gaps of these glasses can miss those of real films by about 2 eV either way. Silica's is 9.9 eV against a measured 8.9 (Afanas'ev and Stesmans, 2000).", "The quick quench leaves defects in some films, such as molecules of water, or silicon with under four anions."], "this_stack": {"electron_barrier_ev": 2.236, "hole_barrier_ev": 3.17, "r2scan_gap_at_one_k_point_ev": 1.521}, "mean_of_all_stacks": {"electron_barrier_ev": 1.855, "hole_barrier_ev": 3.55, "percent_with_a_gap": 100.0}, "partly_crystallised": false, "strongest_bragg_peak_of_the_cations": 0.206, "closest_pair_across_without_hydrogen": {"atoms": "Te–O", "angstrom": 3.07}, "hydrogens_on_no_anion": 0, "quench_ps": 14.1, "structure_from_learned_potential": {"lattice_angstrom": [[12.271, 0.0, 0.0], [-6.135, 10.627, 0.0], [0.0, 0.0, 26.082]], "sites_fractional": [["Mo", 0.1777, 0.6625, 0.0684], ["Te", 0.8422, 0.327, 0.9998], ["Te", 0.8435, 0.3281, 0.1375], ["Mo", 0.3439, 0.9938, 0.069], ["Te", 0.0093, 0.6596, 0.9995], ["Te", 0.0106, 0.6612, 0.1374], ["Mo", 0.1748, 0.1594, 0.0698], ["Te", 0.842, 0.8273, 0.0004], ["Te", 0.8432, 0.828, 0.1368], ["Mo", 0.3446, 0.4955, 0.0698], ["Te", 0.0104, 0.1611, 0.0002], ["Te", 0.0102, 0.1628, 0.1386], ["Mo", 0.5103, 0.8278, 0.0697], ["Te", 0.1803, 0.4955, 0.0007], ["Te", 0.1765, 0.4964, 0.1376], ["Mo", 0.5092, 0.3263, 0.0707], ["Te", 0.1774, 0.9947, 0.0003], ["Te", 0.1759, 0.9915, 0.1374], ["Mo", 0.6753, 0.66, 0.0696], ["Te", 0.3428, 0.3254, 0.002], ["Te", 0.3408, 0.3267, 0.1383], ["Mo", 0.8444, 0.9962, 0.0693], ["Te", 0.5107, 0.6625, 0.001], ["Te", 0.5102, 0.6614, 0.1389], ["Mo", 0.6757, 0.1608, 0.0693], ["Te", 0.3453, 0.8289, 0.9997], ["Te", 0.343, 0.8265, 0.1378], ["Mo", 0.8427, 0.4944, 0.0691], ["Te", 0.5097, 0.1619, 0.0005], ["Te", 0.509, 0.1589, 0.1388], ["Mo", 0.01, 0.8267, 0.0682], ["Te", 0.674, 0.4923, 0.0008], ["Te", 0.6769, 0.4944, 0.1387], ["Mo", 0.0106, 0.3282, 0.0689], ["Te", 0.6767, 0.9939, 0.001], ["Te", 0.6771, 0.9951, 0.1381], ["Al", 0.6394, 0.5618, 0.4025], ["Sc", 0.8851, 0.6018, 0.4507], ["Al", 0.4158, 0.7769, 0.6171], ["O", 0.1786, 0.117, 0.5888], ["O", 0.1186, 0.433, 0.6791], ["O", 0.4191, 0.3651, 0.2635], ["O", 0.852, 0.0756, 0.5327], ["O", 0.7597, 0.4166, 0.4782], ["Al", 0.1141, 0.2845, 0.4243], ["Al", 0.8664, 0.0107, 0.5919], ["O", 0.5789, 0.1877, 0.4198], ["Sc", 0.0123, 0.53, 0.8283], ["Sc", 0.1319, 0.9355, 0.2745], ["O", 0.6179, 0.0896, 0.5466], ["Al", 0.5067, 0.5, 0.8659], ["O", 0.8357, 0.1388, 0.8336], ["O", 0.9217, 0.9097, 0.5771], ["O", 0.8239, 0.9299, 0.4432], ["O", 0.1292, 0.8552, 0.5586], ["Sc", 0.8404, 0.0775, 0.6986], ["Al", 0.249, 0.4071, 0.6752], ["O", 0.8445, 0.2498, 0.7141], ["Al", 0.1767, 0.859, 0.7982], ["O", 0.9646, 0.4288, 0.5116], ["O", 0.7555, 0.5136, 0.6609], ["O", 0.0491, 0.6983, 0.6474], ["Al", 0.9608, 0.1398, 0.8051], ["Al", 0.9118, 0.8753, 0.7645], ["O", 0.0399, 0.3369, 0.3824], ["O", 0.4461, 0.3321, 0.6424], ["Sc", 0.428, 0.7546, 0.4914], ["O", 0.278, 0.4575, 0.8209], ["O", 0.1455, 0.9885, 0.3469], ["O", 0.6338, 0.1698, 0.6567], ["Al", 0.2959, 0.7405, 0.8205], ["Al", 0.7382, 0.4642, 0.8339], ["Al", 0.2086, 0.8568, 0.4983], ["O", 0.6494, 0.0062, 0.3685], ["Al", 0.3823, 0.5821, 0.7762], ["Al", 0.915, 0.0886, 0.4607], ["Sc", 0.2176, 0.3091, 0.7785], ["Al", 0.1296, 0.6539, 0.3132], ["O", 0.006, 0.4983, 0.7534], ["O", 0.4404, 0.928, 0.6103], ["O", 0.1385, 0.6191, 0.5582], ["O", 0.4973, 0.9379, 0.7081], ["Al", 0.1685, 0.1314, 0.3702], ["O", 0.6383, 0.6254, 0.7125], ["O", 0.3425, 0.5042, 0.6268], ["O", 0.6107, 0.4472, 0.8678], ["O", 0.098, 0.1575, 0.8357], ["O", 0.2305, 0.9888, 0.8517], ["Sc", 0.3914, 0.2329, 0.7139], ["O", 0.3245, 0.2046, 0.3989], ["O", 0.2486, 0.6879, 0.267], ["O", 0.274, 0.545, 0.3465], ["O", 0.5382, 0.4198, 0.4435], ["O", 0.5199, 0.58, 0.8104], ["Al", 0.7576, 0.5544, 0.5967], ["O", 0.4395, 0.1261, 0.6095], ["Al", 0.6981, 0.1458, 0.3992], ["Al", 0.0752, 0.9483, 0.5874], ["O", 0.2735, 0.645, 0.766], ["O", 0.9446, 0.7733, 0.4139], ["O", 0.0674, 0.7548, 0.3089], ["Al", 0.8151, 0.7887, 0.4303], ["O", 0.2892, 0.9112, 0.2555], ["Sc", 0.3656, 0.2274, 0.5736], ["O", 0.5117, 0.7357, 0.758], ["Sc", 0.2391, 0.2734, 0.258], ["O", 0.2047, 0.7201, 0.3736], ["O", 0.036, 0.245, 0.4827], ["Al", 0.471, 0.0393, 0.6604], ["O", 0.2118, 0.2459, 0.6894], ["O", 0.6026, 0.8924, 0.4839], ["O", 0.4772, 0.6046, 0.4911], ["Al", 0.1164, 0.1153, 0.6521], ["O", 0.9038, 0.7597, 0.7173], ["Sc", 0.1596, 0.6409, 0.707], ["O", 0.1369, 0.7142, 0.8312], ["O", 0.4425, 0.754, 0.412], ["Sc", 0.722, 0.3044, 0.7462], ["Al", 0.0908, 0.5696, 0.4855], ["O", 0.3932, 0.0673, 0.7147], ["Sc", 0.114, 0.8256, 0.3858], ["O", 0.3457, 0.4613, 0.7297], ["O", 0.7374, 0.6447, 0.4681], ["O", 0.0934, 0.9569, 0.6588], ["Sc", 0.9881, 0.3013, 0.5454], ["O", 0.6446, 0.601, 0.5873], ["O", 0.3503, 0.8997, 0.8017], ["O", 0.2016, 0.4245, 0.2626], ["O", 0.2372, 0.5889, 0.4623], ["O", 0.1829, 0.2655, 0.3341], ["Sc", 0.5748, 0.5275, 0.5128], ["O", 0.8845, 0.5663, 0.866], ["O", 0.975, 0.1115, 0.6411], ["O", 0.1557, 0.8, 0.7336], ["O", 0.9294, 0.8295, 0.2623], ["O", 0.9912, 0.5291, 0.423], ["Al", 0.6926, 0.3572, 0.4184], ["Al", 0.1711, 0.0738, 0.8173], ["O", 0.8301, 0.2919, 0.5814], ["Sc", 0.6026, 0.3201, 0.6416], ["O", 0.7804, 0.3421, 0.826], ["O", 0.3942, 0.4903, 0.9078], ["O", 0.6773, 0.3962, 0.5721], ["Al", 0.054, 0.6877, 0.5807], ["Al", 0.4735, 0.5013, 0.2962], ["O", 0.7229, 0.9119, 0.719], ["O", 0.3992, 0.3784, 0.5334], ["Al", 0.2876, 0.6484, 0.3971], ["O", 0.4967, 0.4844, 0.3603], ["Al", 0.1385, 0.3991, 0.3267], ["Al", 0.4653, 0.0108, 0.7601], ["O", 0.3627, 0.8886, 0.5124], ["O", 0.3435, 0.6844, 0.8702], ["O", 0.0532, 0.1211, 0.4138], ["O", 0.3979, 0.1247, 0.5166], ["Al", 0.9515, 0.4159, 0.3765], ["O", 0.2751, 0.3825, 0.4349], ["O", 0.5741, 0.3095, 0.72], ["O", 0.3776, 0.682, 0.5622], ["O", 0.0444, 0.2817, 0.7679], ["Al", 0.7167, 0.1743, 0.8385], ["O", 0.7452, 0.5063, 0.3883], ["Al", 0.3108, 0.5902, 0.2777], ["O", 0.79, 0.307, 0.3803], ["Sc", 0.394, 0.1136, 0.4421], ["Al", 0.7113, 0.1473, 0.6049], ["O", 0.2341, 0.9472, 0.442], ["Sc", 0.5269, 0.5858, 0.6457], ["O", 0.5296, 0.7563, 0.6496], ["O", 0.6264, 0.1263, 0.8934], ["O", 0.0698, 0.923, 0.7887], ["Sc", 0.307, 0.4622, 0.507], ["O", 0.037, 0.4854, 0.319], ["Al", 0.3991, 0.3693, 0.4074], ["O", 0.7492, 0.0328, 0.6243], ["Al", 0.0535, 0.8112, 0.6892], ["Al", 0.0008, 0.3642, 0.7261], ["Sc", 0.6292, 0.8614, 0.4056], ["Al", 0.4472, 0.0274, 0.5546], ["O", 0.7809, 0.778, 0.8001], ["Al", 0.701, 0.0423, 0.5055], ["O", 0.2957, 0.1953, 0.7818], ["Al", 0.2827, 0.5255, 0.8807], ["O", 0.611, 0.1312, 0.7837], ["O", 0.6848, 0.7231, 0.3869], ["O", 0.0823, 0.7109, 0.4792], ["O", 0.1051, 0.4665, 0.8797], ["O", 0.1688, 0.0948, 0.2455], ["Al", 0.768, 0.599, 0.7174], ["Al", 0.8177, 0.4075, 0.5393], ["Al", 0.566, 0.8425, 0.7072], ["O", 0.9432, 0.0333, 0.7545], ["O", 0.7638, 0.5035, 0.7685], ["O", 0.1665, 0.4189, 0.5607], ["O", 0.7864, 0.1328, 0.4516], ["Al", 0.6359, 0.7027, 0.7713], ["O", 0.8933, 0.5895, 0.5599], ["O", 0.27, 0.6762, 0.6474], ["O", 0.4639, 0.6235, 0.2709], ["Al", 0.2337, 0.5656, 0.5941], ["H", 0.8774, 0.8175, 0.2325], ["H", 0.9135, 0.7489, 0.2757], ["H", 0.3674, 0.9709, 0.2397], ["H", 0.2845, 0.8243, 0.2582], ["H", 0.3146, 0.0219, 0.8646], ["H", 0.9076, 0.6513, 0.8747], ["H", 0.0528, 0.3784, 0.888], ["H", 0.6254, 0.0575, 0.9114]]}, "structure_after_r2scan": {"lattice_angstrom": [[12.271, 0.0, 0.0], [-6.135, 10.627, 0.0], [0.0, 0.0, 26.082]], "sites_fractional": [["Mo", 0.1892, 0.6585, 0.0675], ["Te", 0.8551, 0.3216, 0.999], ["Te", 0.8571, 0.3221, 0.1372], ["Mo", 0.3584, 0.9896, 0.0688], ["Te", 0.0223, 0.654, 0.9979], ["Te", 0.0238, 0.6553, 0.1379], ["Mo", 0.1851, 0.1529, 0.069], ["Te", 0.8547, 0.8211, 0.9994], ["Te", 0.8557, 0.8221, 0.1355], ["Mo", 0.3601, 0.4901, 0.0686], ["Te", 0.0233, 0.1554, 0.9982], ["Te", 0.0221, 0.1567, 0.1383], ["Mo", 0.5225, 0.8196, 0.0684], ["Te", 0.1937, 0.4905, 0.0009], ["Te", 0.19, 0.4909, 0.1357], ["Mo", 0.5212, 0.3188, 0.0709], ["Te", 0.1897, 0.988, 0.9999], ["Te", 0.1868, 0.9844, 0.1362], ["Mo", 0.6872, 0.6547, 0.0687], ["Te", 0.3562, 0.3189, 0.0011], ["Te", 0.3513, 0.3197, 0.1377], ["Mo", 0.8584, 0.9917, 0.0681], ["Te", 0.524, 0.6554, 0.9988], ["Te", 0.5232, 0.6553, 0.1385], ["Mo", 0.6876, 0.1564, 0.0686], ["Te", 0.3581, 0.8244, 0.9988], ["Te", 0.3569, 0.8211, 0.137], ["Mo", 0.8588, 0.4897, 0.0685], ["Te", 0.5218, 0.1575, 0.9997], ["Te", 0.5224, 0.1532, 0.1394], ["Mo", 0.0215, 0.8178, 0.0675], ["Te", 0.6874, 0.4861, 0.001], ["Te", 0.691, 0.4894, 0.1379], ["Mo", 0.0221, 0.3202, 0.0677], ["Te", 0.6892, 0.9889, 0.0003], ["Te", 0.6893, 0.9886, 0.1368], ["Al", 0.6369, 0.5628, 0.4037], ["Sc", 0.8831, 0.6034, 0.4514], ["Al", 0.4126, 0.777, 0.6175], ["O", 0.1766, 0.1191, 0.5899], ["O", 0.1153, 0.4347, 0.6785], ["O", 0.4224, 0.3707, 0.2648], ["O", 0.8495, 0.0772, 0.5327], ["O", 0.7566, 0.4172, 0.4783], ["Al", 0.1139, 0.2879, 0.4251], ["Al", 0.8642, 0.0133, 0.5922], ["O", 0.5784, 0.1894, 0.4197], ["Sc", 0.004, 0.5294, 0.829], ["Sc", 0.1368, 0.9414, 0.2732], ["O", 0.6153, 0.0911, 0.5465], ["Al", 0.4941, 0.4906, 0.8656], ["O", 0.8296, 0.1362, 0.83], ["O", 0.92, 0.9125, 0.5779], ["O", 0.8232, 0.9325, 0.443], ["O", 0.1276, 0.8585, 0.5588], ["Sc", 0.8381, 0.0809, 0.6991], ["Al", 0.2453, 0.4085, 0.6746], ["O", 0.8407, 0.2541, 0.713], ["Al", 0.1722, 0.859, 0.7989], ["O", 0.9612, 0.4311, 0.5117], ["O", 0.7545, 0.5126, 0.6618], ["O", 0.0455, 0.7018, 0.647], ["Al", 0.9577, 0.1392, 0.8042], ["Al", 0.9063, 0.8739, 0.765], ["O", 0.0413, 0.341, 0.3827], ["O", 0.4425, 0.3324, 0.6426], ["Sc", 0.4262, 0.7574, 0.4916], ["O", 0.2668, 0.4574, 0.8183], ["O", 0.1469, 0.9924, 0.3462], ["O", 0.6297, 0.1697, 0.6566], ["Al", 0.2911, 0.7403, 0.8205], ["Al", 0.7312, 0.4611, 0.8346], ["Al", 0.2054, 0.8595, 0.4982], ["O", 0.6494, 0.0079, 0.3684], ["Al", 0.3764, 0.5836, 0.7762], ["Al", 0.9139, 0.0912, 0.4603], ["Sc", 0.2133, 0.3085, 0.777], ["Al", 0.1288, 0.6568, 0.3127], ["O", 0.0042, 0.4994, 0.754], ["O", 0.4374, 0.9284, 0.6098], ["O", 0.1346, 0.6199, 0.5589], ["O", 0.4937, 0.9375, 0.7079], ["Al", 0.1677, 0.1344, 0.3697], ["O", 0.634, 0.6219, 0.7138], ["O", 0.3386, 0.5045, 0.626], ["O", 0.5993, 0.4394, 0.8663], ["O", 0.0946, 0.1588, 0.835], ["O", 0.228, 0.9899, 0.8513], ["Sc", 0.3888, 0.2333, 0.7139], ["O", 0.3234, 0.2074, 0.3994], ["O", 0.2491, 0.6914, 0.2674], ["O", 0.2735, 0.5481, 0.3472], ["O", 0.5348, 0.4245, 0.4454], ["O", 0.5109, 0.5764, 0.8114], ["Al", 0.7551, 0.5553, 0.5978], ["O", 0.4365, 0.1271, 0.6093], ["Al", 0.6977, 0.1476, 0.3988], ["Al", 0.0735, 0.9507, 0.5881], ["O", 0.2714, 0.649, 0.7648], ["O", 0.9424, 0.7739, 0.4138], ["O", 0.067, 0.7584, 0.3081], ["Al", 0.8139, 0.7908, 0.4305], ["O", 0.2952, 0.917, 0.2562], ["Sc", 0.3632, 0.2296, 0.5733], ["O", 0.5099, 0.7353, 0.7582], ["Sc", 0.2435, 0.2792, 0.2571], ["O", 0.2035, 0.7232, 0.3734], ["O", 0.0337, 0.247, 0.4829], ["Al", 0.4675, 0.0389, 0.6601], ["O", 0.2093, 0.2478, 0.6901], ["O", 0.6008, 0.8956, 0.4836], ["O", 0.4766, 0.6094, 0.4923], ["Al", 0.1129, 0.1169, 0.6529], ["O", 0.8993, 0.7594, 0.7175], ["Sc", 0.1556, 0.6427, 0.7073], ["O", 0.1319, 0.713, 0.8313], ["O", 0.4407, 0.7571, 0.4125], ["Sc", 0.7187, 0.3053, 0.7462], ["Al", 0.0886, 0.5717, 0.4861], ["O", 0.3898, 0.0673, 0.714], ["Sc", 0.112, 0.8288, 0.3846], ["O", 0.3441, 0.4648, 0.7285], ["O", 0.7367, 0.6474, 0.4687], ["O", 0.0902, 0.959, 0.6597], ["Sc", 0.9839, 0.3031, 0.5455], ["O", 0.6412, 0.6008, 0.5894], ["O", 0.3458, 0.899, 0.8016], ["O", 0.2044, 0.429, 0.2631], ["O", 0.2353, 0.5924, 0.4627], ["O", 0.1823, 0.2678, 0.3336], ["Sc", 0.5737, 0.5312, 0.5141], ["O", 0.8762, 0.5652, 0.8668], ["O", 0.9731, 0.1153, 0.641], ["O", 0.1506, 0.8005, 0.7343], ["O", 0.9322, 0.8396, 0.2643], ["O", 0.9899, 0.5319, 0.423], ["Al", 0.6935, 0.3581, 0.418], ["Al", 0.1669, 0.0739, 0.8175], ["O", 0.8261, 0.2934, 0.5815], ["Sc", 0.5986, 0.3193, 0.6414], ["O", 0.7752, 0.3404, 0.8265], ["O", 0.3774, 0.4757, 0.9058], ["O", 0.6733, 0.3982, 0.5723], ["Al", 0.051, 0.6901, 0.5803], ["Al", 0.475, 0.5065, 0.2975], ["O", 0.7206, 0.9154, 0.7181], ["O", 0.3986, 0.3829, 0.5347], ["Al", 0.2859, 0.6513, 0.3974], ["O", 0.4952, 0.4866, 0.3615], ["Al", 0.1395, 0.4013, 0.3267], ["Al", 0.4604, 0.0099, 0.7599], ["O", 0.36, 0.8918, 0.5119], ["O", 0.339, 0.6792, 0.8682], ["O", 0.0527, 0.1242, 0.4139], ["O", 0.3952, 0.1268, 0.5161], ["Al", 0.9523, 0.4193, 0.3765], ["O", 0.2741, 0.3854, 0.4366], ["O", 0.571, 0.311, 0.7198], ["O", 0.3726, 0.6825, 0.5623], ["O", 0.0389, 0.2782, 0.7652], ["Al", 0.7109, 0.171, 0.8374], ["O", 0.7418, 0.5065, 0.389], ["Al", 0.3118, 0.5945, 0.2783], ["O", 0.7907, 0.3089, 0.38], ["Sc", 0.392, 0.1145, 0.4417], ["Al", 0.7083, 0.1484, 0.6049], ["O", 0.231, 0.949, 0.4416], ["Sc", 0.5213, 0.5834, 0.6473], ["O", 0.5252, 0.7549, 0.6502], ["O", 0.6192, 0.1125, 0.8916], ["O", 0.0636, 0.9213, 0.7901], ["Sc", 0.3067, 0.4672, 0.5087], ["O", 0.0367, 0.4883, 0.3188], ["Al", 0.3973, 0.3722, 0.4084], ["O", 0.7471, 0.0352, 0.6244], ["Al", 0.0498, 0.8128, 0.6897], ["Al", 0.9972, 0.3658, 0.7255], ["Sc", 0.6278, 0.8627, 0.4056], ["Al", 0.4446, 0.0292, 0.5544], ["O", 0.775, 0.7764, 0.8003], ["Al", 0.6994, 0.0449, 0.5054], ["O", 0.2912, 0.1946, 0.7814], ["Al", 0.272, 0.5195, 0.8795], ["O", 0.6059, 0.1319, 0.7829], ["O", 0.6827, 0.7239, 0.3878], ["O", 0.0785, 0.7123, 0.4807], ["O", 0.0969, 0.4655, 0.8792], ["O", 0.1757, 0.101, 0.2456], ["Al", 0.765, 0.598, 0.718], ["Al", 0.8139, 0.4087, 0.5394], ["Al", 0.5634, 0.8425, 0.7075], ["O", 0.941, 0.0321, 0.7539], ["O", 0.7614, 0.503, 0.7693], ["O", 0.1621, 0.4208, 0.5606], ["O", 0.7854, 0.135, 0.4515], ["Al", 0.629, 0.6971, 0.7728], ["O", 0.8897, 0.5901, 0.5603], ["O", 0.267, 0.6778, 0.6479], ["O", 0.4653, 0.6286, 0.2725], ["Al", 0.2287, 0.5668, 0.5946], ["H", 0.8798, 0.8238, 0.2342], ["H", 0.9187, 0.7602, 0.2786], ["H", 0.3762, 0.9771, 0.2425], ["H", 0.2888, 0.8295, 0.2587], ["H", 0.3113, 0.0226, 0.8651], ["H", 0.8977, 0.6481, 0.8783], ["H", 0.0416, 0.3842, 0.8944], ["H", 0.6256, 0.0464, 0.9086]]}, "definitions": "The barrier for holes is the channel's valence edge less the insulator's, and that for electrons is the insulator's conduction edge less the channel's. By our own rule, the glass's valence edge passes over one filled level for every 20 anions, which in oxides usually puts it 0.2 to 0.7 eV under the highest, and with nitrogen can put it further. Its conduction edge passes over up to as many empty levels that are spread over fewer than ten atoms.", "run_times": ["r²SCAN and HSE06 on the channel in our DFT code, 2 runs (3 to 12 atoms): 17 to 235 s each on 16 vCPUs (AMD EPYC, Intel Xeon).", "melt, quench and vibrations of the glass with PET-MAD, 6 runs (115 atoms): 1,125 to 2,298 s each on 4 vCPUs (AMD EPYC, Intel Xeon).", "r²SCAN relaxation of the glass in our DFT code, 6 runs (115 atoms): 76 to 217 s each on 16 vCPUs (AMD EPYC, Intel Xeon).", "levels of the glass in our DFT code, once with HSE06 and twice with dielectric-dependent PBE0, 6 runs (115 atoms): 185 to 466 s each on 16 vCPUs (AMD EPYC, Intel Xeon).", "melt and quench of the film with PET-MAD, 16 runs (172 atoms): 2,615 to 3,579 s each on 4 vCPUs (AMD EPYC).", "relaxation of the sheet on the film with PET-MAD and D3, 16 runs (208 atoms): 387 to 1,013 s each on 4 vCPUs (AMD EPYC, Intel Xeon).", "r²SCAN+rVV10 relaxation of the stack in our DFT code, 16 runs (208 atoms): 104 to 449 s each on 16 vCPUs (AMD EPYC, Intel Xeon)."]}